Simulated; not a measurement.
{"formula": "ScMg2In", "space_group": "Cmcm", "property": "electric field gradients and quadrupole couplings", "method": {"name": "r²SCAN", "program": "dft", "known_error": "In our tests on 74 crystals, 83 quadrupole couplings of various elements lay typically 10% from the measured ones, and within 25% four times in five, though small ones can be far off."}, "notes": ["The gradients are for atoms at rest. Vzz is the tensor's principal value of largest size. A coupling is the size of eQVzz/h, for the isotope's tabulated quadrupole moment Q (Stone, IAEA, INDC(NDS)-0833, 2021).", "Spin–orbit coupling is left out, which can move the gradients at and beside In. In our tests it moved some heavy elements' by next to nothing, and Bi's in Bi₂Se₃ by over half."], "caution": "Some of these results are doubtful; see the notes after them.", "values": {"sites": {"Sc": {"Vzz_1e21_V_per_m2": -1.05, "asymmetry": 0.6, "isotope": "45Sc", "quadrupole_coupling_size_MHz": 5.59, "highest_NQR_line_MHz": 1.15}, "Mg": {"Vzz_1e21_V_per_m2": 0.81, "asymmetry": 0.32, "isotope": "25Mg", "quadrupole_coupling_size_MHz": 3.91, "highest_NQR_line_MHz": 1.15}, "In": {"Vzz_1e21_V_per_m2": 7.33, "asymmetry": 0.56, "Vzz_axis": "along b", "isotope": "115In", "quadrupole_coupling_size_MHz": 137, "highest_NQR_line_MHz": 22.2}}}, "structure": {"cell": {"a": 6.203, "b": 11.31, "c": 4.985}, "sites": [["Sc", "4c", 0, 0.1765, 0.25], ["Mg", "8g", 0.2464, 0.9239, 0.25], ["In", "4c", 0, 0.6689, 0.25]], "relaxed_in": "r²SCAN", "starting_structure": "a calculated one from the Open Quantum Materials Database"}, "ground_state": {"method": "r²SCAN", "program": "dft", "energy_above_hull_meV_per_atom": 8, "magnetic_order": "none"}, "notes_on_the_results": {"notes": ["By Löwdin's projections, In's p orbital along the axis of Vzz holds 1.11 electrons, and the two across it 1.17 each on average. These counts move charge from anions to cations, so they compare only between sites with like neighbours, and to about 0.03 electron. In our tests an imbalance of under 0.2 electron followed the gradient poorly.", "At Sc and Mg, a coarser mesh of k-points may change the gradient by up to a quarter, or by 0.04 × 10²¹ V/m² where it is small.", "The remaining notes are on the crystal's structure and ground state.", "The crystal lies 8 meV per atom above another structure of this formula, one from Alexandria in space group P4/mmm."]}, "run_times": {"this_property": ["r²SCAN single point with electric field gradients, 2 runs (8 atoms): 11 s (1,100 k-points) and 18 s (2,400 k-points) on 16 vCPUs (AMD EPYC).", "r²SCAN single point (8 atoms, 504 k-points): 23 s on 4 vCPUs (AMD EPYC).", "Together these used 9.3 vCPU-minutes."]}}